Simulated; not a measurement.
{"property": "capture of carriers at a defect's level", "host": "diamond", "formula": "C", "space_group": "Fd-3m", "defect": "Mg on a site of C next to an interstitial C", "symbol": "Mg_C–C_i", "level": "(0/-1)", "method": "Every value is calculated by DFT, and not measured, in our plane-wave PAW DFT code. Each is under its method's name: the screened hybrid HSE06; DD-r²SCAN, which is r²SCAN with a share of 1/ε∞ = 0.173 of unscreened exact exchange; the middle-range hybrid HISS; or plain r²SCAN, whose gap is too narrow. The cell has 216 sites, on r²SCAN's lattice, with a shifted 2×2×2 k-mesh and smooth cutoffs centred on 390 eV (HSE06, DD-r²SCAN, HISS and r²SCAN). Each charge's start came from a search of many sites, shapes and spins in r²SCAN and HSE06, on an earlier build. HSE06 relaxed those starts. To find two states that a downhill path joins, one charge's structure is then given the other charge and relaxed. Each method relaxed both states at those spins, and followed each along the line through the minima, with closed shells kept unpolarised. Lower electronic states were searched for at both minima's structures, and not at the other points. The points take a looser SCF tolerance than the default, which moved a test's energy by under 0.2 meV. Where the carrier leaves its orbital on the defect, the difference of the two curves is extended as a straight line. Levels have Kumagai and Oba's correction (Phys. Rev. B 89, 195205), and count from that method's own band edges. Cross-sections follow Alkauskas, Yan and Van de Walle (Phys. Rev. B 90, 075202), on each method's anharmonic curves. All take HSE06's electron–phonon coupling with the bands within 26 meV of the edge, uncorrected for the cell's charge, and a point charge's Sommerfeld factor at HSE06's harmonic mean mass. That analysis is by our own code. There is no spin–orbit coupling, dispersion term, vibrational entropy or narrowing of the gap by vibrations.", "lab_check": {"result": "This kind missed most of the marks that were set before it was compared with measurements. Only its levels passed. The figures are HSE06's, mostly for Si, Ge and GaN, and no gate oxide or silicon nitride was checked.", "levels": "Passed in HSE06 and DD-r²SCAN, and missed in the other two. 55 of 57 were found, and missed by 0.13 eV on average (10% of the gap), and by up to 0.67. DD-r²SCAN's missed by 0.13, HISS's by 0.18 and r²SCAN's by 0.28. Differences within a host missed by 0.14 eV, which is 90% of their mean size, though those over 0.2 eV had the right sign in 93% of pairs. The only three in oxides (Ga₂O₃ and ZnO) were all about 0.4 eV too shallow (34 to 71% of their depth). HSE06's gaps of GaN and AlN are 8% too narrow, and the other hybrids' 5 to 16% too wide. Oxides' gaps may be further off.", "relaxation_energies": "Missed. 20 were too large by 0.17 eV on average (53% of the measured mean), as an offset and not a factor, and the other hybrids' were larger still. In GaN about 0.07 eV of that comes from how the measured ones are defined. Changes within a host were good to 28%, and those over 0.1 eV had the right sign in 96% of pairs. Ten phonon energies were 37% too low, largely as they leave out the ions beyond the cell.", "light": "Missed. All 16 energies were too low, by 0.45 eV on average (17%; DD-r²SCAN's missed by 12% and HISS's by 11%) and by up to 1.3 in ZnO, though changes over 0.2 eV within a host all had the right sign. Ten widths in GaN were within 11% on average, but their order was unreliable.", "cross_sections": "Missed badly. 30 of 44 got a value. The 16 that release under three times their relaxation energy were off by a median factor of 10, and by up to 10⁵. The other 14 were off by a median factor of about 6,000, and by up to 10¹⁰ or more, nearly all too low, as were all 7 at attractive centres.", "barriers": "Missed. The cross-sections' own had a value for only 11, which missed by 0.02 eV on average, or as much as their size. Of the 16 classical barriers on the curves, 8 were under 0.1 eV, and the rest were 0.12 to 2.3 eV. So a high barrier or a small cross-section here doesn't show that the real capture is slow."}, "known_error": "A random sample, of 69 levels of 25 defects, was repeated in HSE06 in a cell about twice as large, at one k-point. In gaps over 2 eV the levels moved by 0.3% of the gap on average, the relaxation energies by 1.5% of their mean and the barriers by 5% of theirs. In narrower gaps those were 1.3%, 7% and 27%, the last mostly in a few cases. Cross-sections typically moved under twofold, but at worst by over 10⁵ (in Ge). By the later, fuller set of those repeats, about one in nine distances between the minima, and one in seven Huang–Rhys factors, moved by 10% or more. Searching 26 crossings in all coordinates changed their barriers by about 20% of their mean, and lowered 5 by over 0.1 eV. In a small cell, VASP's HSE06 repeated 172 sums of the two relaxation energies to 0.3% of their mean in the wider gaps, and to 0.5% in the narrower. In one more it ended in another electronic state, and was 55% higher. A barrier that rests on an extended curve is rough. Searching 61 defects again, with three times the random moves, found a lower state at 7 of their 183 stable charges (4%).", "definitions": "Q is the mass-weighted distance along the straight line from the higher charge's minimum (x = 0) to the lower's (x = 1). A charge's relaxation energy is its energy at the other's structure above its own minimum. Its phonon energy is from the cell's curvature along Q about that minimum, and its Huang–Rhys factor counts the phonons in its relaxation. A barrier on the curves is the least classical energy at which the two states meet, with the carrier at its band's edge. Tunnelling or a crossing off the line can make a real activation energy far lower, and a repulsive centre's field adds to it. Marcus's is (released − λ)²/4λ, for the mean relaxation energy λ, where the two are within twofold. A capture is inverted if it releases more than the final charge's relaxation energy. Light's energies are vertical ones, between the level and that band's edge. They're given where they lie in the gap and both charges keep the carrier on the defect, and don't show that it glows. A width is at half height, for a Gaussian. It takes one vibration along the line for all those in the cell, and so is narrower than they would give wherever soft and stiff ones both take part. A cross-section is for direct capture by many phonons alone, into one final structure, and is the coefficient over √(3kT/m), with the density-of-states mass. It leaves out capture through excited or hydrogen-like states, other vibrations, Auger capture and light, so a real one can be far larger. The carrier is taken to be in its band, though many oxides trap holes by themselves. A host's atom between the sites, with an empty site beside it, has sometimes just swung aside by about 1 Å, with its bonds whole. A small v is a vacancy.", "notes_with_values_in_HSE06_unless_they_name_another_method": ["Some of these results are doubtful; see the notes after them."], "band_gap_eV": {"HSE06": 5.29, "DD-r²SCAN": 5.59, "HISS": 6.02, "r²SCAN": 4.36}, "level_above_valence_band_eV": {"HSE06": 2.11, "DD-r²SCAN": 2.24, "HISS": 2.39, "r²SCAN": 1.72}, "distance_between_the_minima_u½Å": {"HSE06": 0.48, "DD-r²SCAN": 0.47, "HISS": 0.49, "r²SCAN": 0.44}, "longest_move_of_an_atom_Å": {"HSE06": 0.06, "DD-r²SCAN": 0.05, "HISS": 0.06, "r²SCAN": 0.05}, "states": [{"charge": 0, "net_spin_μB": 0, "structure_in_HSE06": "One Mg lies 0.38 Å from a 4-fold site of C, with 11 C at 1.88 to 2.57 Å. One C lies 0.70 Å from a 4-fold site of C, with 4 C at 1.33 to 1.51 Å. Those two atoms are 3.38 Å apart. Of the host's other atoms, these have drawn apart: C–C from 1.54 to 2.22 Å and C–C from 1.54 to 2.22 Å.", "relaxation_energy_eV": {"HSE06": 0.16, "DD-r²SCAN": 0.18, "HISS": 0.21, "r²SCAN": 0.11}, "phonon_energy_meV": {"HSE06": 77, "DD-r²SCAN": 82, "HISS": 85, "r²SCAN": 75}, "Huang_Rhys_factor": {"HSE06": 2.1, "DD-r²SCAN": 2.2, "HISS": 2.5, "r²SCAN": 1.4}}, {"charge": -1, "net_spin_μB": 1, "structure_in_HSE06": "One Mg lies 0.33 Å from a 4-fold site of C, with 11 C at 1.88 to 2.58 Å. One C lies 0.71 Å from a 4-fold site of C, with 4 C at 1.33 to 1.51 Å. Those two atoms are 3.41 Å apart. Of the host's other atoms, these have drawn apart: C–C from 1.54 to 2.22 Å and C–C from 1.54 to 2.22 Å.", "relaxation_energy_eV": {"HSE06": 0.18, "DD-r²SCAN": 0.2, "HISS": 0.23, "r²SCAN": 0.15}, "phonon_energy_meV": {"HSE06": 81, "DD-r²SCAN": 87, "HISS": 91, "r²SCAN": 81}, "Huang_Rhys_factor": {"HSE06": 2.2, "DD-r²SCAN": 2.3, "HISS": 2.6, "r²SCAN": 1.8}}], "electron_capture": {"reaction": "Mg_C–C_i(0) + e⁻ → Mg_C–C_i(-1)", "centre": "neutral", "energy_released_eV": {"HSE06": 3.18, "DD-r²SCAN": 3.34, "HISS": 3.63, "r²SCAN": 2.64}, "barrier_on_the_curves_eV": {"HSE06": "over 2.5", "DD-r²SCAN": "over 2.5", "HISS": "over 2.5", "r²SCAN": "over 2.5"}, "Marcus's_barrier_eV": {"HSE06": "over 2.5", "DD-r²SCAN": "over 2.5", "HISS": "over 2.5", "r²SCAN": "over 2.5"}, "emitted_light_eV": {"HSE06": 3.01, "DD-r²SCAN": 3.14, "HISS": 3.4, "r²SCAN": 2.49}, "its_width_at_0_K_eV": {"HSE06": 0.28, "DD-r²SCAN": 0.31, "HISS": 0.34, "r²SCAN": 0.27}, "absorbed_light_that_frees_the_carrier_eV": {"HSE06": 3.35, "DD-r²SCAN": 3.52, "HISS": 3.85, "r²SCAN": 2.75}, "doubts_on_the_cross_section": "In HSE06 the capture releases over three times its relaxation energy, where one vibration gives far too little, and other routes usually take over.", "direct_multiphonon_cross_section_at_300_K_cm²": {"HSE06": "under 1e-24", "DD-r²SCAN": "under 1e-24", "HISS": "under 1e-24", "r²SCAN": "under 1e-24"}, "in_HSE06": {"coupling_eV_per_u½Å": 0.023, "coupling_taken_at": "Mg_C–C_i(-1)", "Sommerfeld_factor_at_300_K": 1.0}}, "hole_capture": {"reaction": "Mg_C–C_i(-1) + h⁺ → Mg_C–C_i(0)", "centre": "attractive", "energy_released_eV": {"HSE06": 2.11, "DD-r²SCAN": 2.24, "HISS": 2.39, "r²SCAN": 1.72}, "barrier_rests_on_an_extended_curve_in": "HSE06, DD-r²SCAN, HISS and r²SCAN", "barrier_on_the_curves_eV": {"HSE06": "over 2.5", "DD-r²SCAN": "over 2.5", "HISS": "over 2.5", "r²SCAN": "over 2.5"}, "Marcus's_barrier_eV": {"HSE06": "over 2.5", "DD-r²SCAN": "over 2.5", "HISS": "over 2.5", "r²SCAN": "over 2.5"}, "emitted_light_eV": {"HSE06": 1.95, "DD-r²SCAN": 2.06, "HISS": 2.17, "r²SCAN": 1.61}, "its_width_at_0_K_eV": {"HSE06": 0.24, "DD-r²SCAN": 0.27, "HISS": 0.31, "r²SCAN": 0.16}, "absorbed_light_that_frees_the_carrier_eV": {"HSE06": 2.29, "DD-r²SCAN": 2.44, "HISS": 2.62, "r²SCAN": 1.87}, "doubts_on_the_cross_section": "In HSE06 the capture releases over three times its relaxation energy, where one vibration gives far too little, and other routes usually take over. An attractive centre often captures much faster through its hydrogen-like states.", "direct_multiphonon_cross_section_at_300_K_cm²": {"HSE06": "under 1e-24", "DD-r²SCAN": "under 1e-24", "HISS": "under 1e-24", "r²SCAN": "under 1e-24"}, "in_HSE06": {"coupling_eV_per_u½Å": 0.066, "coupling_taken_at": "Mg_C–C_i(0)", "Sommerfeld_factor_at_300_K": 16.0}}, "agreement_between_methods": {"the_level_lies": {"in the gap's lower half": "HSE06, DD-r²SCAN, HISS and r²SCAN"}, "the_lower_barrier_on_the_curves_is": {"neither, within 0.05 eV or both too high": "HSE06, DD-r²SCAN, HISS and r²SCAN"}, "the_electron's_capture_is": {"inverted": "HSE06, DD-r²SCAN, HISS and r²SCAN"}, "the_hole's_capture_is": {"inverted": "HSE06, DD-r²SCAN, HISS and r²SCAN"}, "range_of_λ_among_the_hybrids_as_percent_of_its_mean": 27}, "atoms_in_HSE06": {"orbital_that_takes_the_carrier": "By Löwdin's projections at x = 0.5 and one k-point, which can make like atoms differ, it has 43% on C8 (mostly p) and 22% on C7 (mostly p), and 8% on the half of the atoms that is furthest from the defect.", "bonds_and_near_distances_that_change_most_Å_from_0_to_-1": ["C8–Mg1 1.960 → 1.894", "C9–Mg1 2.313 → 2.354", "C10–Mg1 2.319 → 2.354", "C5–Mg1 1.914 → 1.945", "C7–Mg1 1.921 → 1.894", "C11–C7 1.518 → 1.492"], "columns": "atom | place at x = 0, in Å from the defect's middle | move to x = 1, in Å | moments at x = 0 and 1, in μB", "nearest_atoms": ["C1 | -1.11 1.11 -0.63 | 0.01 -0.01 0.00 | -0.05 0.05", "Mg1 | 1.11 -1.11 0.63 | 0.02 -0.01 0.05 | 0.07 0.00", "C2 | -1.40 1.40 0.64 | 0.01 0.00 0.00 | -0.47 0.47", "C3 | -0.39 2.28 -1.13 | 0.00 0.00 0.00 | -0.04 0.04", "C4 | -2.28 0.40 -1.13 | 0.00 0.00 0.00 | -0.04 0.04", "C5 | -0.06 0.07 -0.33 | 0.01 -0.01 0.01 | -0.01 0.01", "C6 | 2.33 -2.31 -0.14 | -0.01 -0.01 -0.01 | 0.02 0.00", "C7 | 0.31 -2.30 1.92 | -0.02 -0.02 -0.03 | 0.15 0.00", "C8 | 2.33 -0.30 1.92 | -0.01 0.01 -0.04 | 0.35 0.00", "C9 | -0.55 -1.28 -0.97 | 0.01 -0.01 0.01 | 0.00 0.00", "C10 | 1.28 0.55 -0.98 | 0.01 0.00 0.01 | 0.00 0.00", "C11 | -0.47 -3.10 0.89 | -0.02 -0.02 0.01 | 0.02 0.00"]}, "curves_in_HSE06": {"columns": "x | Q in u½Å | the cell's energy in eV above its own minimum, of Mg_C–C_i(0) | of Mg_C–C_i(-1). Brackets mark a point that the curve leaves out, as one charge's electrons are changing their state there or before it, and a dash one that wasn't obtained.", "points": ["-4.05 | -1.95 | 2.591 | 4.147", "-2.94 | -1.42 | 1.394 | 2.600", "-1.91 | -0.92 | 0.596 | 1.450", "-0.92 | -0.44 | 0.139 | 0.642", "0.00 | 0.00 | 0.000 | 0.177", "0.25 | 0.12 | 0.010 | 0.100", "0.50 | 0.24 | 0.041 | 0.045", "0.75 | 0.36 | 0.093 | 0.011", "1.00 | 0.48 | 0.164 | 0.000", "1.88 | 0.91 | (0.358) | 0.143", "2.81 | 1.35 | – | 0.604", "3.74 | 1.80 | – | 1.402", "4.73 | 2.27 | – | 2.600"]}, "host_crystal": {"primitive_cell_Å": ["0.0000 1.7799 -1.7799", "-1.7799 -1.7799 0.0000", "0.0000 1.7799 1.7799"], "supercell_matrix": [[-3, 0, 3], [-3, 0, -3], [-3, -6, -3]], "nearest_image_Å": 10.7, "means_over_directions_in_r²SCAN": {"optical_permittivity": 5.78, "static_permittivity": 5.78}, "masses_of_one_band_and_valley_in_HSE06": {"electron": {"density_of_states": 0.48, "harmonic_mean": 0.37}, "hole": {"density_of_states": 0.61, "harmonic_mean": 0.33}}}, "notes_on_the_results": {"notes_with_values_in_HSE06_unless_they_name_another_method": ["This Mg_C–C_i(0) lies 0.71 eV above the lowest that was found at that charge, and so is metastable. The level between the two charges' lowest states is at 2.82 eV from the valence band's edge.", "Mg_C–C_i(0) is never the lowest charge if another defect of the same atoms counts at +1 (a negative U), by at least 0.10 eV: +1 and -1 are equal at 2.92 eV from the valence band's edge.", "Mg_C–C_i(0) has opposed moments, and may be a broken-symmetry stand-in for its true spin state."]}, "run_times": ["HSE06 relaxation and search for lower electronic states in our DFT code, 4 runs (217 atoms): 22 to 100 s each on one H100.", "HSE06 in our DFT code: both charges' relaxations, the points of both curves, and the searches for lower electronic states (217 atoms): 266 s on one H100.", "HSE06 relaxation of the perfect supercell, and band edges in the primitive cell, in our DFT code (216 atoms): 9 s on one H200.", "HSE06 electron–phonon couplings with the band edges in our DFT code (217 atoms): 130 s on one H100.", "DD-r²SCAN in our DFT code: both charges' relaxations, the points of both curves, and the searches for lower electronic states (217 atoms): 295 s on one H100.", "DD-r²SCAN relaxation of the perfect supercell, and band edges in the primitive cell, in our DFT code (216 atoms): 15 s on one H200.", "HISS in our DFT code: both charges' relaxations, the points of both curves, and the searches for lower electronic states (217 atoms): 253 s on one H100.", "HISS relaxation of the perfect supercell, and band edges in the primitive cell, in our DFT code (216 atoms): 27 s on one H200.", "r²SCAN in our DFT code: both charges' relaxations, the points of both curves, and the searches for lower electronic states (217 atoms): 1,337 s on 32 vCPUs (AMD EPYC 9755).", "r²SCAN relaxation of the perfect supercell, and band edges in the primitive cell, in our DFT code (216 atoms): 27 s on 32 vCPUs (Intel Xeon)."]}